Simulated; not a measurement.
{"formula": "RhPt2Zn", "space_group": "P4/mmm", "property": "orbital make-up of the electronic states", "method": {"name": "r²SCAN, with Löwdin's projections of the states", "program": "our DFT code", "known_error": "In our tests on 61 crystals, our DFT code and VASP agreed within 0.05 eV on a centre and 1 point on a share nine times in ten, but another choice of orbitals often changes a share by 10 to 60% of itself, and typically moves a centre by 0.1 eV, or by 0.3 for an early metal's d and 0.7 for a metal's p."}, "notes": ["Our DFT code projects the states on free atoms' orbitals, made orthogonal by Löwdin's method, and our own script averages over energy, so counts and shares are approximate.", "A shell's centre is the mean energy of the middle 80% of its filled states, over all its element's atoms, and its marks are the means around their 10% and 90% points. Its count includes its share of the bonds, so a formally empty shell has one too.", "In our tests against measurement (in arXiv:1505.05245 and arXiv:2007.11150), r²SCAN put the d states of Zn and Cd 1.6 to 3.2 eV too high.", "Energies are from the Fermi level, and states are counted down to −12 eV, or −17 for Zn 3d. A shell may have gaps between its marks, so its centre is a mean and needn't be a level. Weight in a distant band can pull a mark far out, and the centre too.", "Densities of states are of both spins, and are converged to about 5%, except beside narrow peaks and in dips. Those at the Fermi level are averaged over about 0.1 eV, so beside a steep edge they take in its tail.", "The rest of the states lies in shells that aren't named, such as most elements' outer s, or in no orbital, as between the atoms. Most metals' empty p shells aren't projected on, so their neighbours' counts and shares take in part of that weight.", "These states are calculated without spin–orbit coupling, which would split Pt 5d.", "The remaining notes are on the crystal's structure and ground state.", "The magnetic orders were compared without spin–orbit coupling, which is strong on Rh, and can change which is lowest.", "r²SCAN can give a metal moments that are too large, or that the real one lacks, and can choose the wrong order."], "structure": {"cell": {"a": 2.762, "c": 7.576}, "sites": [["Rh", "1a", 0, 0, 0], ["Pt", "2h", 0.5, 0.5, 0.2578], ["Zn", "1b", 0, 0, 0.5]], "relaxed_in": "r²SCAN", "starting_structure": "a calculated one from the Alexandria database"}, "values": {"filled_shells": {"Rh 4d": {"electrons_per_atom": 8.2, "centre_eV": -2.74, "lower_mark_eV": -5.5, "upper_mark_eV": -0.5}, "Pt 5d": {"electrons_per_atom": 9.1, "centre_eV": -3.47, "lower_mark_eV": -5.9, "upper_mark_eV": -1.1}, "Zn 3d": {"electrons_per_atom": 10.0, "centre_eV": -7.38, "lower_mark_eV": -7.8, "upper_mark_eV": -6.1}}, "states_at_the_fermi_level_per_eV_per_atom": 0.57, "mean_states_per_eV_per_atom_in_ranges_from_the_fermi_level": {"−1.5 to 0 eV": 0.94, "−0.3 to 0 eV": 0.65, "0 to 0.3 eV": 0.61, "0 to 1.5 eV": 0.51}, "shares_at_the_fermi_level_percent": {"Rh 4d": 47, "Pt 5d": 38, "Zn 3d": 1, "the rest": 15}, "states_at_the_fermi_level_per_eV_per_atom_of_its_element": {"Rh 4d": 1.07, "Pt 5d": 0.44, "Zn 3d": 0.012}}, "ground_state": {"method": "r²SCAN", "program": "our DFT code", "energy_above_hull_meV_per_atom": 40, "magnetic_order": "antiferromagnetic"}, "notes_on_the_results": {"notes": ["Within 1.5 eV of the Fermi level the density of states, per eV and atom and averaged over about 0.1 eV, is highest (1.35) at −0.60 eV. Within 1.5 eV of the Fermi level it is lowest (0.28) at the upper end of that range.", "The remaining notes are on the crystal's structure and ground state.", "The crystal lies 40 meV per atom above another structure of this formula, one from Alexandria in space group Cmmm."]}, "run_times": {"this_property": ["Our DFT code, r²SCAN single point with density of states, 2 runs (8 atoms, 2,880-point k-mesh for the density of states, spin-polarised): 39 s (507 k-points) and 50 s (1,444 k-points) on 16 vCPUs (Intel Xeon)."]}}